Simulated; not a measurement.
{"formula": "AgCd2GaS4", "space_group": "Pmn2_1", "property": "barrier to an ion's migration", "of": {"ion": "Ag", "charge": 1, "mechanism": "interstitial", "path": "the easiest"}, "method": {"name": "r²SCAN in a supercell, on paths from nudged elastic bands in the learned potential PET-MAD", "program": "The DFT code, with UPET 0.3.1 and ASE 3.30 for the paths", "known_error": "For insulators' own interstitials we have compared only four barriers with measurements, and plain r²SCAN was 0.2 to 0.4 eV too low for F in three fluorites, and 0.06 for Ag in AgBr."}, "notes": ["The barrier is the least energy, above the lowest form of one isolated interstitial, at which the hops that were found join into an endless path. The energy to make the interstitial, its binding to other defects, and zero-point motion are left out.", "The supercell has 64 atoms and repeats every 12.6 Å, with the crystal's lattice held. The interstitial is made by adding Ag⁺, against a uniform background charge, so no polaron goes with it.", "Fixed settings of the search for hops, unless a run says otherwise: BFGS relaxes the defect's forms to 0.015 eV/Å or for 150 steps, whichever comes first. A band starts with 5 to 9 images between its ends, and has springs of 1 eV/Å² and the improved tangent. FIRE moves it to 0.3 eV/Å or for 25 steps, and then, with its top image climbing and looser limits for the others, to 0.04 eV/Å or for 80 steps. A band that passes a resting place is split there. A top image that hasn't settled is then moved on its own, by BFGS. A hop is given up if its ends relax to other places, if over 0.12 eV/Å is left on its top image, or if an atom jumps over 2.2 Å between images. In a larger cell BFGS relaxes each form and saddle to 0.01 eV/Å or for 110 steps, with a saddle kept from moving along its band. Any band still running 120 minutes into the search is stopped, and so is any relaxation at 180 minutes.", "Fixed settings of DFT's correction of a hop: it takes up to 10 quasi-Newton steps, which start from the potential's force constants and move no atom over 0.2 Å. They end once the next is predicted to change the energy by under 0.02 eV, or 0.06 after the last that is allowed, and that change is added. A saddle whose first forces reach 0.15 eV/Å (rms) is also tested by a step off it, if any step is left.", "The remaining notes are on the crystal's structure and ground state.", "r²SCAN puts Cu's and Ag's filled d levels too high, so such a compound's gap is typically 0.6 to 1.1 eV too narrow, and can close."], "caution": "Some of these results are doubtful; see the notes after them.", "values": {"barrier_eV": 0.17, "path_crosses_the_crystal": "along ⟨101⟩, or along a like direction in a separate row", "hops_calculated_in_DFT": [{"between": "form B and form C", "atoms_move_by_Å": [1.47, 1.24], "saddle_above_the_lowest_form_eV": 0.15}, {"between": "form B and form C", "atoms_move_by_Å": [1.95, 1.51], "saddle_above_the_lowest_form_eV": 0.17}, {"between": "form A and form B", "atoms_move_by_Å": [2.21, 1.51], "saddle_above_the_lowest_form_eV": 0.19}, {"between": "form A and form C", "atoms_move_by_Å": [2.96, 2.54], "saddle_above_the_lowest_form_eV": 0.19}, {"between": "form B and form C", "atoms_move_by_Å": [2.56, 1.24], "saddle_above_the_lowest_form_eV": 0.2}, {"between": "form B and form C", "atoms_move_by_Å": [4.2, 2.77, 1.24], "saddle_above_the_lowest_form_eV": 0.2}, {"between": "form C and form C", "atoms_move_by_Å": [2.77, 2.77], "saddle_above_the_lowest_form_eV": 0.2}, {"between": "form B and form B", "only_turns_in_place": true, "atoms_move_by_Å": [1.8, 1.8], "saddle_above_the_lowest_form_eV": 0.21}], "energy_above_the_lowest_form_eV": {"form A": 0.0, "form B": 0.02, "form C": 0.09, "form D": 0.18}, "neighbours_of_the_ion_that_moves_farthest": {"at_the_limiting_saddle": "3 S at 2.53 to 2.94 Å and 2 Ga at 2.89 to 3.38 Å", "nearest_other_atom_there": "Ag at 2.76 Å", "nearest_S_there_had_they_not_moved": "2.44 to 2.95 Å"}, "by_the_learned_potential_alone": {"barrier_without_size_correction_eV": 0.18, "energies_along_the_limiting_hop_without_size_correction_eV": [0.01, 0.05, 0.1, 0.16, 0.18, 0.11, 0.06], "limiting_hop_bows_by_Å": 0.4}}, "structure": {"cell": {"a": 8.178, "b": 6.926, "c": 6.631}, "sites": [["Ag", "2a", 0, 0.1596, 0], ["Cd", "4b", 0.2472, 0.3239, 0.496], ["Ga", "2a", 0, 0.8228, 0.4998], ["S", "2a", 0, 0.1338, 0.6146], ["S", "2a", 0, 0.8201, 0.1557], ["S", "4b", 0.2324, 0.6749, 0.6125]], "relaxed_in": "r²SCAN", "starting_structure": "a measured one from the Crystallography Open Database"}, "ground_state": {"method": "r²SCAN", "program": "dft", "energy_above_hull_meV_per_atom": 0, "magnetic_order": "none"}, "notes_on_the_results": {"notes": ["The potential's own values, the hops' lengths and the neighbours at the saddle come from structures that the learned potential PET-MAD relaxed and DFT didn't. The potential was trained on r²SCAN, and has no notion of charge.", "As the potential relaxes it in this supercell, without DFT, the interstitial can rest in several forms. Form A is at (0.00, 0.48, 0.81), with 5 S at 2.67 to 3.13 Å and 4 Cd at 2.95 to 3.20 Å. Form B, which is 0.01 eV higher, is a pair of Ag atoms 2.74 Å apart, in place of one on a site of Ag. Form C, which is 0.06 eV higher, is at (0.24, 0.00, 0.29), with 4 S at 2.62 to 3.00 Å and 2 Ga at 2.86 to 3.20 Å. Form D, which is 0.14 eV higher, is at (0.00, 0.42, 0.12), with 3 S at 2.44 to 2.71 Å and 4 Cd at 3.04 to 3.43 Å.", "For the lowest interstitial, the limiting saddle, the other forms and the other saddles, DFT's energy is that of a structure which the potential relaxed and DFT didn't, since DFT's forces on it were already small.", "The barrier isn't corrected for the strain between the defect and its periodic copies, which is often worth 0.1 eV. The potential's correction, from a cell of 256 atoms (19.2 Å), wasn't applied, since its energies, on structures that it relaxed and DFT didn't, shift there against each other by up to 0.20 eV, which is more than strain would explain, so the cell's size may matter more than usual.", "On the potential's interstitial and saddle, r²SCAN found forces of 0.03 eV/Å (rms), so small that the energy to be gained by relaxing was only estimated.", "By the potential alone, on structures that it relaxed and with its size corrections, joining hops into one network in the ac plane takes no more than its own easiest path.", "No barrier is given for all three directions, since the search in the learned potential failed to reach the saddle of a hop that may decide the barrier, and a second search, in PET-OMat, gave no sound path either.", "In the supercell the potential has 0.18 eV for the saddle that limits its own easiest path, and on the same structures, with no atom moved, a second potential, PET-OMat, has 0.19 eV.", "The search follows a limited number of forms and hops, and can miss a lower path. Of 40 candidate hops, 30 were followed to a saddle, and 12 of those proved to be several hops in a row."]}, "run_times": {"this_property": ["The learned potential PET-MAD, relaxations and nudged elastic bands for an interstitial's hops (65 atoms, at least 30 paths, minima and saddles relaxed again with 257 atoms): 45 min on 16 vCPUs (Intel Xeon).", "The learned potential PET-MAD, finite-difference Hessian to precondition DFT's steps, 12 runs (65 atoms): 33 to 39 s each on 4 vCPUs (Intel Xeon), summing to 7.3 min.", "r²SCAN single point, 12 runs (65 atoms, 1 k-point, charged cell): 28 to 39 s each on 4 vCPUs (AMD EPYC), summing to 6.8 min.", "Together these used 13 vCPU-hours."]}}